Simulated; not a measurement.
{"formula": "KBeVSe3", "space_group": "Cmcm", "property": "relaxed structure and formation energy", "method": {"name": "r²SCAN", "program": "dft", "known_error": "On compounds other than oxides and halides in our tests, it missed measured formation enthalpies by 0.06 eV per atom and volumes by 1.6% on average. Its competing phases and elements may have used any of our builds. Put on one zero, their energies agreed within 0.13 meV per atom in nine of ten, but about one magnetic run in fifty ended in another state."}, "notes": ["A learned potential took the relaxation's first steps, and DFT finished it. No distortion of lower symmetry was looked for, except any that an order of spins or orbitals brings, so the crystal may be unstable against one.", "The hull is built from a list of measured and predicted phases of these elements, in the same method. Most of those were relaxed by a learned potential and then loosely by DFT, which in a few left the potential's cell as it was.", "In our tests the cohesive energies of 22 transition metals missed by 0.4 eV per atom on average, and a compound carries its elements' errors in proportion.", "A label such as Se1 counts that element's sites, in the structure's order.", "The formation energy is relative to bcc K, hcp Be, bcc V and trigonal Se.", "Our list of phases has no other structure of this formula, so none was compared.", "r²SCAN can choose the wrong magnetic order, or give one to a crystal that really has none."], "caution": "Some of these results are doubtful; see the notes after them.", "structure": {"cell": {"a": 3.7, "b": 14.665, "c": 10.001}, "sites": [["K", "4c", 0, 0.2562, 0.25], ["Be", "4c", 0, 0.5332, 0.25], ["V", "4a", 0, 0, 0], ["Se", "4c", 0, 0.9415, 0.25], ["Se", "8f", 0, 0.3849, 0.5617]], "relaxed_in": "r²SCAN", "before_relaxation": {"source": "a calculated one from the Open Quantum Materials Database", "space_group": "Cmcm", "cell": {"a": 3.714, "b": 14.891, "c": 9.888}, "sites": [["K", "4c", 0, 0.2536, 0.25], ["Be", "4c", 0, 0.5306, 0.25], ["V", "4a", 0, 0, 0], ["Se", "4c", 0, 0.9398, 0.25], ["Se", "8f", 0, 0.3874, 0.5612]]}}, "values": {"formation_energy_eV_per_atom": -1.1, "energy_above_hull_meV_per_atom": 16, "cohesive_energy_eV_per_atom": 3.92, "band_gap_eV": 0.32, "gap_is_direct": false, "least_direct_gap_eV": 0.38, "density_g_per_cm3": 4.11, "volume_Å3_per_atom": 22.61, "magnetic_order": "antiferromagnetic", "kind_of_order_is_decided_in_this_method": false, "net_moment_μB_per_formula_unit": 0.0, "dimensions_of_bonding": 3, "is_polar": false, "nearest_neighbours_Å": {"Be–Se": 2.23, "V–Se": 2.58, "K–Se": 3.29}, "neighbours": {"K": "8 Se (2 at 3.29, 4 at 3.35 and 2 at 3.64 Å)", "Be": "4 Se (2 at 2.23 and 2 at 2.29 Å) [BeSe₄ tetrahedron, angles 108 to 115°]", "V": "6 Se (4 at 2.58 and 2 at 2.64 Å) [VSe₆ octahedron]", "Se1": "2 Be at 2.29 Å (108° apart), 2 V at 2.64 Å and 2 K at 3.29 Å", "Se2": "1 Be at 2.23 Å, 2 V at 2.58 Å and 3 K (2 at 3.35 and 1 at 3.64 Å)"}, "shortest_distances_of_other_pairs_Å": {"Be–V": 3.15, "K–K": 3.7, "Be–Be": 3.7, "V–V": 3.7, "K–Be": 3.76}, "lowest_mixture_of_other_formulas": [{"formula": "K2Be3Se4", "space_group": "P2/c", "share_of_atoms": 0.429, "formation_energy_eV_per_atom": -1.12, "structure_is_by_analogy": true}, {"formula": "V3Se4", "space_group": "C2/m", "share_of_atoms": 0.333, "formation_energy_eV_per_atom": -1.047, "structure_is_from": "the Materials Project"}, {"formula": "K3VSe4", "space_group": "Pnma", "share_of_atoms": 0.191, "formation_energy_eV_per_atom": -1.268, "structure_is_from": "Alexandria"}, {"formula": "BeSe", "space_group": "F-43m", "share_of_atoms": 0.048, "formation_energy_eV_per_atom": -0.939, "structure_is_from": "the Materials Project"}], "energy_above_that_mixture_meV_per_atom": 16}, "notes_on_the_results": {"notes": ["Through its 4 Se, Be shares edges with 4 V, and corners with 2 Be (Be–Se–Be 108°). Through its 6 Se, V shares edges with 4 Be and 2 V, and corners with 2 V (V–Se–V 142°). That count leaves out K.", "The magnetic order is undecided, since the lowest states are too close to rank with confidence.", "The gap depends on the order: in r²SCAN and on the same k-points, another state, with a net moment of 2.0 μB per formula unit, has a gap that is 0.17 eV narrower.", "The band gap is indirect, from the zone-boundary point k = (0, 0, 0.5) to the zone-boundary point k = (0, 1, 0). The least direct gap lies at the zone-boundary point k = (0, 1, 0.5). Here k is in the reciprocal axes of the conventional cell.", "Without a U, the gap in r²SCAN of a compound with moments on an open d shell can be several times too narrow."]}, "run_times": {"relaxation_and_ground_state": ["The learned potential PET-OMat, first guess at the structure, which DFT may not use (12 atoms): 7 s on 4 vCPUs (AMD EPYC).", "r²SCAN single point, 4 runs (12 atoms): from 20 s (120 k-points, light settings) to 72 s (144 k-points, spin-polarised, light settings) on 4 vCPUs (Intel Xeon), summing to 2.9 min.", "r²SCAN single point, 16 runs (spin-polarised): from 15 s (24 atoms, 60 k-points, light settings) to 2.1 min (48 atoms, 48 k-points, light settings) on 16 vCPUs (Intel Xeon), summing to 13 min.", "r²SCAN relaxation, 3 runs (spin-polarised): from 28 s (12 atoms, 144 k-points, 5 steps) to 1.7 min (12 atoms, 540 k-points, 7 steps) on 16 vCPUs (Intel Xeon), summing to 2.8 min.", "r²SCAN single point (12 atoms, 144 k-points, spin-polarised): 5.1 min on 16 vCPUs (Intel Xeon).", "r²SCAN relaxation (12 atoms, 144 k-points, spin-polarised, 6 steps): 13 min on 16 vCPUs (Intel Xeon).", "r²SCAN single point with band energies, 2 runs (12 atoms, 540 k-points, spin-polarised): 68 s (bands at 25 k-points) and 79 s (bands at 140 k-points) on 16 vCPUs (Intel Xeon).", "Together these used 9.9 vCPU-hours."]}}